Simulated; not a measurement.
{"formula": "Cu3Au", "space_group": "Pm-3m", "property": "the elastic constants, and the bulk, shear and Young's moduli", "method": {"name": "small strains, starting from the crystal as relaxed in vdW-DF2", "program": "VASP 6.6.1", "run_in": "vdW-DF2", "as_run": ["VASP strained the relaxed crystal, in vdW-DF2."], "in_general": "The cell is strained slightly along each independent direction, its atoms are relaxed, and the elastic constants are read from the stresses, in the ground state's own method and magnetic order. The moduli are Hill's means for a dense polycrystal at 0 K. They say how a perfect crystal gives at first, and nothing of when it yields or breaks. Our DFT code, VASP or ABINIT gives the forces and stresses, and our own scripts fit the constants to them. Outside our DFT code they also relax the atoms, and they correct VASP's stress for its cutoff."}, "notes": ["VASP strained the relaxed crystal, in vdW-DF2."], "values": {"bulk_modulus_in_GPa": 97, "shear_modulus_in_GPa": 23, "Young's_modulus_in_GPa": 65}, "structure": {"cell": {"a": 3.923}, "sites": [["Cu", "3c", 0, 0.5, 0.5], ["Au", "1a", 0, 0, 0]], "relaxed_in": "vdW-DF2", "starting_structure": "a measured one from the Crystallography Open Database"}, "notes_on_the_results": {"notes": ["Elastic constants in GPa (atoms relaxed under strains of about 2%): C₁₁ = 115, C₁₂ = 87.2, C₄₄ = 32.6.", "A polycrystal, by Hill's mean: bulk modulus 96.6 GPa, shear modulus 23.3 GPa, Young's modulus 64.7 GPa, Poisson's ratio 0.39."]}, "run_times": {"this_calculation": ["The learned potential PET-OMat, finite-difference Hessian to precondition DFT's relaxation, 2 runs (4 atoms): 1 s each on 4 vCPUs (AMD EPYC).", "VASP, vdW-DF2 relaxation in a fixed cell for the elastic constants, 2 runs (4 atoms, 19×19×19 k-mesh, 1 step): 5.4 to 6.0 min each on 16 vCPUs (Intel Xeon).", "Together these used 3.0 vCPU-hours."]}}